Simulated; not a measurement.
{"title": "H* + H* → H₂(g), at an adatom and the nearest rest atom (Ge–H and Sn–H) on Ge(111)-2×2 with adatoms", "sort": "recombinative desorption", "process": "epitaxy on Ge from the vapour, or its doping, pretreatment or contamination", "equation": "H* + H* → H₂(g)", "surface": "Ge(111)-2×2 with adatoms: one adatom over a second-layer atom (the T4 site) and one rest atom in each 2×2 unit, as a model of the clean face's larger reconstruction. It is clean but for the reacting site. The site is an adatom and the nearest rest atom (Ge and Sn), which each bear H. In the equation, * marks a group on the surface.", "series": [{"series": "recombinative desorption, as the site's atoms change (reaction: H* + H* → H₂(g); crystal: Ge; face: (111)-2×2 with adatoms; cover of the other sites: none; site: an adatom and the nearest rest atom)", "what_changes": "the site's atoms", "here": "at an adatom and the nearest rest atom (Ge–H and Sn–H)"}, {"series": "recombinative desorption, as the face changes (reaction: H* + H* → H₂(g); crystal: Ge; cover of the other sites: none; site's atoms: Ge and Sn)", "what_changes": "the face", "here": "(111)-2×2 with adatoms, at an adatom and the nearest rest atom (Ge–H and Sn–H)"}, {"series": "recombinative desorption, as the reaction changes (crystal: Ge; face: (111)-2×2 with adatoms; cover of the other sites: none; site: an adatom and the nearest rest atom; site's atoms: Ge and Sn)", "what_changes": "the reaction", "here": "H* + H* → H₂(g), at an adatom and the nearest rest atom (Ge–H and Sn–H)"}], "method": {"slab": "The slab has 8 atomic layers, and was built at the bulk's r²SCAN+rVV10 lattice constants. Its lowest two layers are held, as is the underside's ending of H. The top's reconstruction and cover were chosen, and weren't tested against others. For this record DFT relaxed all but the 36 held atoms of the slab's 113 (SnGe₉₈H₁₄), in a periodic cell of 13.86 by 13.86 Å at 60° (1.66 nm²) that is 27.5 Å high.", "dft": "Plane-wave PAW DFT in our DFT code, with a cutoff of 510 eV (around which the plane waves fade out), a 2×2 mesh of k-points shifted from Γ by 0.5 and 0.5 of a step, Gaussian smearing of 0.02 eV and a dipole correction. Each gas is one molecule in a box, at the same cutoff. Structures were converged on r²SCAN+rVV10's own forces, to 0.03 eV/Å unless a doubt says otherwise, by our optimiser, in which a learned potential only chooses the next point. Each energy is then a single point with a search for lower electronic states, magnetic ones included. The values in HSE06-D3(BJ), rev-vdW-DF2 and RPBE are such single points on r²SCAN+rVV10's structures, and not those methods' own minima or saddles. RPBE has no dispersion term, so can put a state that dispersion binds, as it does a large adsorbed molecule, far too high.", "search": "Paths were searched with the potential PET-MAD (PET-MAD-S 1.6, learned from r²SCAN without spin), with D3(BJ) added. From 2 choices of reacting atoms it relaxed 95 poses with the bonds half made, tried to climb from 3 of them to saddles, and drove the bonds from 26 other starts, and found 2 paths, repeats included. 2 of the lowest paths were then tried in DFT. The record gives one that runs downhill from the gas if there is one, and otherwise the lowest, preferring those without side reactions. Each saddle has a negative curvature in DFT, and was followed down on both sides. A lower path, or another reaction altogether, may exist.", "zero_point_terms": "They are harmonic, from the vibrations of 13 atoms at and around the reacting bonds, with all the others held. Each is for r²SCAN+rVV10's own states, and needn't suit a method whose value is between others."}, "known_errors": ["This sort of step missed our check against measurements. Against 6 measured barriers to the desorption of H₂ from Si, Ge and diamond, and of HCl and HBr from Ge, with zero-point terms added and the lowest of our mechanisms for each, r²SCAN+rVV10 was off by 0.33 eV on average (15% of their mean size), and too high in 4. On the same structures the error was 0.34 eV (15%) in HSE06-D3(BJ), 0.43 eV (19%) in rev-vdW-DF2, 0.49 eV (21%) in RPBE. Of 8 differences over 0.3 eV between those cases, r²SCAN+rVV10 had the right sign in 8, and was off by 0.63 eV (39%) on average. Most of the references rest on desorption peaks with an assumed prefactor, and are uncertain by about 15%. The largest misses, on diamond, are each for one mechanism. ", "In 94 random steps of this kind, a second search with two to four times the tries found a path more than 0.1 eV lower, or one with no barrier, in 6, where barriers averaged 1.0 eV. Six slower ones hadn't ended, and neither search can find a mechanism that wasn't among its routes.", "On our structures, mostly of non-metals, VASP's single points repeated 133 of r²SCAN+rVV10's barriers to 0.008 eV on average (1% of their mean size), and 159 reaction energies to 0.012 eV (1%). A finer k-mesh moved such values by under 0.01 eV on average (under 1%), and by 0.17 eV at most.", "Energies are electronic ones, extrapolated to no smearing, with no zero-point, thermal or entropy terms and no spin–orbit coupling. They hold for this slab and coverage, and the slab's size wasn't varied for this case."], "reacting_bonds": {"site_and_mechanism": "the two groups join and leave", "bonds_to_form": ["H112–H113"], "bonds_to_break": ["Ge110–H112", "Sn3–H113"], "bonds_free_to_break_or_stay": ["Ge110–Ge4"]}, "outcome": "One saddle was found on the path.", "values": [{"quantity": "barrier", "definition": "The energy of the saddle less that of the surface before the step.", "eV": {"r²SCAN+rVV10": 1.15, "HSE06-D3(BJ)": 1.26, "rev-vdW-DF2": 0.91, "RPBE": 1.01}, "agreement": "The slab's 3 methods with dispersion span 0.35 eV, or 30% of r²SCAN+rVV10's value.", "zero_point_term_to_add_eV": {"r²SCAN+rVV10": -0.07}}, {"quantity": "reverse barrier", "definition": "The energy of the saddle less that of the path's end.", "eV": {"r²SCAN+rVV10": 1.04, "HSE06-D3(BJ)": 1.06, "rev-vdW-DF2": 1.15, "RPBE": 1.27}, "agreement": "The slab's 3 methods with dispersion span 0.11 eV, or 11% of r²SCAN+rVV10's value.", "zero_point_term_to_add_eV": {"r²SCAN+rVV10": -0.02}}, {"quantity": "reaction energy", "definition": "The energy of the products apart less that of the surface before the step. It's negative where the step releases energy. The surface after is the lowest of 2 relaxed forms.", "eV": {"r²SCAN+rVV10": 0.14, "HSE06-D3(BJ)": 0.25, "rev-vdW-DF2": -0.22, "RPBE": -0.28}, "agreement": "The slab's 3 methods with dispersion disagree on the sign, and span 0.47 eV, or 336% of r²SCAN+rVV10's value. RPBE, without dispersion, has the opposite sign to r²SCAN+rVV10.", "zero_point_term_to_add_eV": {"r²SCAN+rVV10": -0.1}}, {"quantity": "reaction energy before anything leaves", "definition": "The energy of the path's end less that of the surface before the step.", "eV": {"r²SCAN+rVV10": 0.12, "HSE06-D3(BJ)": 0.2, "rev-vdW-DF2": -0.24, "RPBE": -0.26}, "agreement": "The slab's 3 methods with dispersion disagree on the sign, and span 0.44 eV, or 367% of r²SCAN+rVV10's value. RPBE, without dispersion, has the opposite sign to r²SCAN+rVV10.", "zero_point_term_to_add_eV": {"r²SCAN+rVV10": -0.05}}, {"quantity": "desorption energy of what leaves", "definition": "The energy of the products apart less that of the path's end. It includes the surface's relaxation afterwards, and no barrier to it was searched for.", "eV": {"r²SCAN+rVV10": 0.02, "HSE06-D3(BJ)": 0.05, "rev-vdW-DF2": 0.02, "RPBE": -0.02}, "agreement": "The slab's 3 methods with dispersion agree on the sign, and span 0.03 eV.", "zero_point_term_to_add_eV": {"r²SCAN+rVV10": -0.04}}], "rate_constants": {"about": "log₁₀ of rates in s⁻¹ over one saddle at one site, by harmonic transition-state theory. Each takes its method's energies, and r²SCAN+rVV10's quantum vibrations of the atoms that the zero-point terms cover, with those under 50 cm⁻¹ raised to that. The spread is that of the methods with dispersion. It isn't the whole error, since tunnelling, other paths, anharmonic motion and the other atoms' entropy are left out. None is given where a barrier is too low for the theory, or from a molecule that the method binds by under 3kT. They haven't been checked against measurements, and aren't rates of growth or etching.", "tables": [{"of": "From the surface before the step over the saddle.", "rates": [{"celsius": 300, "log10_per_second": {"r²SCAN+rVV10": 3.3, "HSE06-D3(BJ)": 2.3, "rev-vdW-DF2": 5.4, "RPBE": 4.5}, "spread_in_decades": 3.1}, {"celsius": 400, "log10_per_second": {"r²SCAN+rVV10": 4.7, "HSE06-D3(BJ)": 3.9, "rev-vdW-DF2": 6.5, "RPBE": 5.8}, "spread_in_decades": 2.6}, {"celsius": 500, "log10_per_second": {"r²SCAN+rVV10": 5.8, "HSE06-D3(BJ)": 5.1, "rev-vdW-DF2": 7.3, "RPBE": 6.7}, "spread_in_decades": 2.2}]}]}, "states": {"about": "All of these are r²SCAN+rVV10's, unless a key names another method. An atom's number is its place in the cell, and a bonded neighbour is any atom within about 1.3 times the sum of the covalent radii, which at a saddle can be a mere contact. Energies count from the surface before the step, with any arriving gas far away. An imaginary wavenumber is from DFT's curvature along a direction that the optimiser's model gave, so its size is a lower limit. Stiff vibrations are the harmonic ones above 1300 cm⁻¹, of the atoms around the reacting bonds alone. Bader's charges are left out where their basins were doubtful, and on a slab with covalent bonds between like atoms, where their signs can mislead. Löwdin's are on another scale, and are too positive by the electrons that their orbitals miss, as their mean shows. A slab's gap and edges are those of the whole thin slab at its k-points, surface states and underside included, so they aren't the material's own. Those points omit Γ, so they can overstate even the slab's gap, and serve only to compare states. Where a molecule has no bound empty level, its LUMO is a state of its box. The dipole is the whole cell's, and is positive where its positive end is on top.", "in_order": [{"state": "the surface before the step", "is": "a minimum", "energy_eV": 0.0, "lengths_Å": {"H112–H113": 4.8, "Ge110–H112": 1.55, "Sn3–H113": 1.72, "Ge110–Ge4": 2.58}, "stiff_vibrations_per_cm": [1851, 1962], "bonded_neighbours_Å": {"Sn3": "H113 1.72, Ge15 2.58, Ge14 2.58, Ge17 2.59", "Ge4": "Ge16 2.47, Ge13 2.51, Ge18 2.52, Ge110 2.58", "Ge110": "H112 1.55, Ge4 2.58, Ge2 2.59, Ge6 2.59, Ge16 2.90", "H112": "Ge110 1.55", "H113": "Sn3 1.72"}, "loewdin_charges_e": {"Sn3": 0.35, "Ge4": 0.0, "Ge110": 0.16, "H112": -0.03, "H113": -0.07, "mean of all atoms": 0.03}, "gap_eV": {"r²SCAN+rVV10": 0.49, "HSE06-D3(BJ)": 0.76}, "band_edges_from_the_vacuum_eV": {"r²SCAN+rVV10": {"highest_filled": -4.72, "lowest_empty": -4.23}, "HSE06-D3(BJ)": {"highest_filled": -4.81, "lowest_empty": -4.05}}, "dipole_e_Å": -0.19}, {"state": "the path's start", "is": "a minimum", "energy_eV": 0.0, "lengths_Å": {"H112–H113": 4.79, "Ge110–H112": 1.56, "Sn3–H113": 1.72, "Ge110–Ge4": 2.58}}, {"state": "the saddle", "is": "a saddle", "energy_eV": 1.15, "lengths_Å": {"H112–H113": 1.01, "Ge110–H112": 1.76, "Sn3–H113": 1.95, "Ge110–Ge4": 3.88}, "angles_deg": {"Ge110–H112–H113": 142, "Sn3–H113–H112": 150}, "imaginary_wavenumber_per_cm": 134, "stiff_vibrations_per_cm": [1355], "bonded_neighbours_Å": {"Sn3": "H113 1.95, Ge15 2.61, Ge14 2.61, Ge17 2.61", "Ge4": "Ge16 2.43, Ge13 2.45, Ge18 2.45", "Ge110": "H112 1.76, Ge2 2.63, Ge6 2.63", "H112": "Ge110 1.76", "H113": "Sn3 1.95"}, "loewdin_charges_e": {"Sn3": 0.18, "Ge4": 0.12, "Ge110": 0.06, "H112": -0.02, "H113": 0.03, "mean of all atoms": 0.03}, "gap_eV": {"r²SCAN+rVV10": 0.46, "HSE06-D3(BJ)": 0.73}, "dipole_e_Å": -0.25}, {"state": "the path's end", "is": "a minimum", "energy_eV": 0.12, "lengths_Å": {"H112–H113": 0.74, "Ge110–H112": 3.5, "Sn3–H113": 3.61, "Ge110–Ge4": 2.63}, "stiff_vibrations_per_cm": [4388], "bonded_neighbours_Å": {"Sn3": "Ge15 2.66, Ge14 2.67, Ge17 2.67", "Ge4": "Ge16 2.49, Ge13 2.50, Ge18 2.50, Ge110 2.63", "Ge110": "Ge16 2.59, Ge2 2.63, Ge4 2.63, Ge6 2.64", "H112": "H113 0.74", "H113": "H112 0.74"}, "loewdin_charges_e": {"Sn3": 0.1, "Ge4": 0.03, "Ge110": 0.11, "H112": 0.04, "H113": 0.03, "mean of all atoms": 0.03}, "gap_eV": {"r²SCAN+rVV10": 0.57, "HSE06-D3(BJ)": 0.84}, "dipole_e_Å": -0.24}, {"state": "the surface after the step", "is": "a minimum", "lengths_Å": {"Ge110–Ge4": 2.62}, "bonded_neighbours_Å": {"Sn3": "Ge14 2.67, Ge17 2.67, Ge15 2.67", "Ge4": "Ge16 2.49, Ge13 2.50, Ge18 2.50, Ge110 2.62", "Ge110": "Ge16 2.59, Ge4 2.62, Ge2 2.63, Ge6 2.64"}, "loewdin_charges_e": {"Sn3": 0.1, "Ge4": 0.02, "Ge110": 0.11, "mean of all atoms": 0.03}, "gap_eV": {"r²SCAN+rVV10": 0.56, "HSE06-D3(BJ)": 0.84}, "band_edges_from_the_vacuum_eV": {"r²SCAN+rVV10": {"highest_filled": -4.76, "lowest_empty": -4.19}, "HSE06-D3(BJ)": {"highest_filled": -4.83, "lowest_empty": -3.99}}, "dipole_e_Å": -0.25}, {"state": "the leaving gas", "is": "a molecule of H₂", "lengths_Å": {"H112–H113": 0.74}, "stiff_vibrations_per_cm": [4427], "bonded_neighbours_Å": {"H112": "H113 0.74", "H113": "H112 0.74"}, "loewdin_charges_e": {"H112": 0.04, "H113": 0.04, "mean of all atoms": 0.04}, "homo_lumo_gap_eV": {"r²SCAN+rVV10": 10.91, "HSE06-D3(BJ)": 11.49}}]}, "structures": {"about": "Positions in Å of the reacting groups and the atoms that hold them, with the vacuum along +z. The slab is periodic in its plane, so two bonded atoms may be printed a cell apart. The minima and saddles are r²SCAN+rVV10's.", "the path's start": "Ge2 9.43 0.18 18.11; Sn3 5.77 2.00 18.39; Ge4 12.47 2.00 18.11; Ge6 9.43 3.83 18.11; Ge13 13.69 -0.12 17.53; Ge14 7.02 -0.07 17.49; Ge15 3.36 2.01 17.45; Ge16 10.40 2.01 16.77; Ge17 7.02 4.08 17.49; Ge18 13.70 4.12 17.53; Ge110 10.42 2.01 19.67; H112 10.40 2.01 21.22; H113 5.74 2.00 20.11", "the saddle": "Ge2 9.27 0.13 18.22; Sn3 5.80 2.01 18.59; Ge4 12.74 2.00 17.71; Ge6 9.26 3.88 18.22; Ge13 13.80 -0.19 17.46; Ge14 6.94 -0.01 17.39; Ge15 3.44 2.01 17.49; Ge16 10.39 2.01 17.07; Ge17 6.94 4.02 17.39; Ge18 13.81 4.20 17.47; Ge110 9.63 2.01 20.03; H112 7.94 2.01 20.51; H113 7.00 2.01 20.13", "the path's end": "Ge2 9.31 0.08 18.02; Sn3 5.76 2.00 19.01; Ge4 12.60 2.00 18.02; Ge6 9.31 3.93 18.02; Ge13 13.75 -0.15 17.50; Ge14 6.87 0.10 17.51; Ge15 3.56 2.01 17.50; Ge16 10.39 2.02 16.86; Ge17 6.87 3.91 17.51; Ge18 13.75 4.16 17.50; Ge110 10.39 2.00 19.45; H112 8.49 1.87 22.38; H113 7.93 1.90 21.89"}, "run_times": ["relaxations with the learned potential PET-MAD and D3(BJ) (113 atoms): 43 s on 8 vCPUs (AMD EPYC).", "search for the step's paths with the learned potential PET-MAD and D3(BJ) (113 atoms): 1,315 s on 16 vCPUs (AMD EPYC).", "r²SCAN+rVV10 relaxation in our DFT code, with the learned potential PET-MAD choosing the steps, 3 runs (111 to 113 atoms): 138 to 392 s each on 16 vCPUs (AMD EPYC, Intel Xeon).", "r²SCAN+rVV10 single point in our DFT code, with a search for lower electronic states, 4 runs (111 to 113 atoms): 412 to 845 s each on 16 vCPUs (AMD EPYC, Intel Xeon).", "r²SCAN+rVV10 search for saddles and their ends in our DFT code, with the learned potential PET-MAD choosing the steps (113 atoms): 3,356 s on 32 vCPUs (AMD EPYC).", "r²SCAN+rVV10 single point in our DFT code, with a search for lower electronic states, 3 runs (113 atoms): 413 to 486 s each on 32 vCPUs (AMD EPYC 9755).", "r²SCAN+rVV10 relaxation of a molecule in our DFT code, with the learned potential PET-MAD choosing the steps (2 atoms): 24 s on 8 vCPUs (AMD EPYC).", "r²SCAN+rVV10 single point of a molecule in our DFT code, with a search for lower electronic states (2 atoms): 21 s on 8 vCPUs (AMD EPYC 9755).", "rev-vdW-DF2 single point of a molecule in our DFT code, with a search for lower electronic states (2 atoms): 10 s on 8 vCPUs (AMD EPYC).", "RPBE single point of a molecule in our DFT code, with a search for lower electronic states (2 atoms): 5 s on 8 vCPUs (AMD EPYC).", "HSE06-D3(BJ) single point of a molecule in our DFT code, with a search for lower electronic states (2 atoms): 9 s on 8 vCPUs (AMD EPYC).", "rev-vdW-DF2 single point in our DFT code, with a search for lower electronic states (113 atoms): 1,449 s on 16 vCPUs (Intel Xeon).", "RPBE single point in our DFT code, with a search for lower electronic states (113 atoms): 289 s on 16 vCPUs (AMD EPYC).", "HSE06-D3(BJ) single point in our DFT code, with a search for lower electronic states (113 atoms): 35 s on one H100.", "rev-vdW-DF2 single points on 3 structures in our DFT code, with a search for lower electronic states (113 atoms): 1,096 s on 16 vCPUs (AMD EPYC).", "RPBE single points on 3 structures in our DFT code, with a search for lower electronic states (113 atoms): 1,067 s on 16 vCPUs (AMD EPYC).", "HSE06-D3(BJ) single points on 3 structures in our DFT code, with a search for lower electronic states (113 atoms): 99 s on one H100.", "r²SCAN+rVV10 force constants by finite differences in our DFT code, 4 runs (111 to 113 atoms): 1,721 to 6,537 s each on 16 vCPUs (AMD EPYC, Intel Xeon, Intel Xeon 6975P-C).", "r²SCAN+rVV10 force constants by finite differences in our DFT code (2 atoms): 20 s on 8 vCPUs (AMD EPYC)."]}